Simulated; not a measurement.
{"formula": "MgAg2ZnAl", "space_group": "P3m1", "property": "electric field gradients and quadrupole couplings", "method": {"name": "r²SCAN", "program": "dft", "known_error": "In our tests on 74 crystals, 83 quadrupole couplings of various elements lay typically 10% from the measured ones, and within 25% four times in five, though small ones can be far off."}, "notes": ["The gradients are for atoms at rest. Vzz is the tensor's principal value of largest size. A coupling is the size of eQVzz/h, for the isotope's tabulated quadrupole moment Q (Stone, IAEA, INDC(NDS)-0833, 2021). A site's number counts its element's sites in the structure's order."], "caution": "Some of these results are doubtful; see the notes after them.", "values": {"sites": {"Mg": {"Vzz_1e21_V_per_m2": 2.55, "asymmetry": 0.0, "isotope": "25Mg", "quadrupole_coupling_size_MHz": 12.3, "highest_NQR_line_MHz": 3.69}, "Ag1": {"Vzz_1e21_V_per_m2": -5.71, "asymmetry": 0.0}, "Ag2": {"Vzz_1e21_V_per_m2": -4.9, "asymmetry": 0.0}, "Zn": {"Vzz_1e21_V_per_m2": -5.74, "asymmetry": 0.0, "isotope": "67Zn", "quadrupole_coupling_size_MHz": 16.9, "highest_NQR_line_MHz": 5.08}, "Al": {"Vzz_1e21_V_per_m2": -2.83, "asymmetry": 0.0, "Vzz_axis": "along c (towards a neighbouring Ag)", "isotope": "27Al", "quadrupole_coupling_size_MHz": 10.0, "highest_NQR_line_MHz": 3.01}}}, "structure": {"cell": {"a": 4.48, "c": 5.236}, "sites": [["Mg", "1a", 0, 0, 0], ["Ag", "1b", "1/3", "2/3", 0.1664], ["Ag", "1c", "2/3", "1/3", 0.8648], ["Zn", "1b", "1/3", "2/3", 0.6543], ["Al", "1c", "2/3", "1/3", 0.3773]], "relaxed_in": "r²SCAN", "starting_structure": "a calculated one from the Alexandria database"}, "ground_state": {"method": "r²SCAN", "program": "dft", "energy_above_hull_meV_per_atom": 71, "magnetic_order": "none"}, "notes_on_the_results": {"notes": ["By Löwdin's projections, Al's p orbital along the axis of Vzz holds 1.13 electrons, and the two across it 0.95 each on average. These counts move charge from anions to cations, so they compare only between sites with like neighbours, and to about 0.03 electron. In our tests an imbalance of under 0.2 electron followed the gradient poorly.", "At Mg, Ag1, Ag2 and Zn, a coarser mesh of k-points may change the gradient by up to a quarter, or by 0.04 × 10²¹ V/m² where it is small."]}, "run_times": {"this_property": ["r²SCAN single point with electric field gradients (5 atoms, 5,184 k-points): 13 s on 16 vCPUs (AMD EPYC).", "r²SCAN single point with electric field gradients (5 atoms, 2,304 k-points): 28 s on 4 vCPUs (AMD EPYC).", "r²SCAN single point (5 atoms, 1,152 k-points): 22 s on 4 vCPUs (AMD EPYC).", "Together these used 6.8 vCPU-minutes."]}}